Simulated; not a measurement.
{"formula": "BaSr4Ir", "space_group": "C2/c", "property": "magnetic ground state among collinear orders", "method": {"name": "r²SCAN", "program": "dft", "known_error": "On metals with no moment on V to Ni or in an f shell in our tests, it told rightly whether a magnet has a net moment or is an antiferromagnet in 4 of 7, gave moments to 7 of 18 that have no magnetic order, and made weak magnets' moments several times too large. Its competing phases and elements may have used any of our builds. Put on one zero, their energies agreed within 0.13 meV per atom in nine of ten, but about one magnetic run in fifty ended in another state."}, "notes": ["The moments are spins alone, and a site's is that within a sphere whose radius is about 0.4 of its atom's shortest bond.", "The values with spin–orbit coupling rest on a further run, with no atom moved and the spins started along c. All the others leave it out.", "The polarisation is averaged over about 0.1 eV.", "r²SCAN can give a metal moments that are too large, or that the real one lacks, and can choose the wrong order."], "caution": "Some of these results are doubtful; see the notes after them.", "structure": {"cell": {"a": 20.944, "b": 7.738, "c": 7.929, "beta": 110.96}, "sites": [["Ba", "4e", 0, 0.1455, 0.25], ["Sr", "8f", 0.111, 0.3683, 0.9012], ["Sr", "8f", 0.2113, 0.0685, 0.6513], ["Ir", "4c", 0.25, 0.25, 0]], "relaxed_in": "r²SCAN", "starting_structure": "a calculated one from the Alexandria database"}, "values": {"magnetic_order": "ferromagnetic", "kind_of_order_is_decided_in_this_method": false, "net_moment_μB_per_formula_unit": 0.46, "magnetisation_T": 0.018, "site_moments_μB": {"Ba": 0.1}, "spin_polarisation_at_fermi_level_percent": 0, "with_spin_orbit": {"net_spin_moment_μB_per_formula_unit": 0.21}, "without_it_on_the_same_k_points": {"net_spin_moment_μB_per_formula_unit": 0.21}, "list_of_orders": [{"order": "parallel spins", "energy_meV_per_magnetic_atom": 0}, {"order": "no moments", "energy_meV_per_magnetic_atom": 69}]}, "ground_state": {"method": "r²SCAN", "program": "dft", "energy_above_hull_meV_per_atom": 54}, "notes_on_the_results": {"notes": ["A rougher run with slight opposed spins ended close enough in energy to parallel spins that those may not be the lowest, so the kind of order isn't decided.", "By their coarse meshes of k-points, the list's energies can be several meV off.", "The crystal's relaxation moved far from the starting structure.", "This is the lowest state found from six collinear starts. The list's distances and energies, per Ba, are from rougher runs with fewer k-points, on the structure relaxed from parallel spins. With the two compared states relaxed and with the full k-points, the best other state lies 46 meV per Ba higher. Most of the moment lies outside the spheres of the atoms that count as magnetic, so these energies aren't couplings between those atoms' spins. One rougher run, whose opposed spins are slight within the atomic spheres, ended 5.7 meV per Ba above parallel spins, and isn't counted among the other states. So parallel spins may lead by less or not at all.", "Its states at the Fermi level have no value with spin–orbit coupling, since the ground state and the further runs with it and without it don't all have the same net moment, which may or may not be the coupling's doing."]}}